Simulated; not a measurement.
{"material": "ZrVSi on InAlP₂(001)", "family": "metallic compounds on III–V and II–VI semiconductors", "design": {"semiconductor": "InAlP2", "face": "(001)", "contact": "ZrVSi"}, "name": "ZrVSi on InAlP₂(001)", "semiconductor": "InAlP2", "semiconductor_face": "(001)", "contact": "ZrVSi", "contact_structure": "relaxed from COD 9008332", "contact_space_group": "P4/nmm", "spin": "none, so any magnetic order is left out", "terminating_element": null, "segregated_element": null, "method": "Periodic cells of alternating semiconductor and contact, each with two interfaces and its own orientation of the contact, which takes the strain. The learned potential PET-MAD chose each cell's endings and arrangement. Our DFT code then relaxed all but the semiconductor's middle in r²SCAN (PAW, 480 eV). A barrier joins r²SCAN's Fermi level to the bulk's HSE06 band edges through the electrostatic potential in that middle, with spin–orbit coupling in the valence edge. It and the interface energy are means of the cell's two interfaces. The interface energy is against the bulk semiconductor and the strained contact, whose strain energy is the learned potential's, at the chemical potentials given, which are in the middle of any range that is left free, and against the pure element for any added atoms. That with no reservoir has each cell at the potentials that favour it least, of those that the two crystals allow with the difference between the two mixed elements held as given. A relaxation has settled once its forces are under 0.12 eV/Å and the next step promises under 0.03 eV, or once they are under 0.35 eV/Å and two steps have gained under 0.03 eV.", "check_against_measurements": {"summary": "This method failed its comparison with measurements on such contacts. Against 47 published barriers of cleanly laid contacts on III–V crystals, nearly all pure metals and two on an antimony-covered face, it was 0.30 eV off (root mean square), and 0.19 eV too low on average. The difference between two contacts on one crystal was 0.22 eV off, which is worse than the 0.17 eV of predicting none, though the difference between two semiconductors under one metal did beat that. These compounds, the ordered alloys and interface energies are unchecked. So these values are this method's, and aren't known to be a real contact's.", "properties": {}}, "notes": ["every interface is clean and at 0 K; the search lets the outer 3 to 4 Å of each crystal mix, which for a reactive metal can take up most or all of the contact, as that may be only 11 Å thick", "the search is short and can miss the lowest arrangement, and the barriers have no image lowering or band bending", "the k-mesh is shifted to leave out the zone's centre, so states at a band's very edge aren't sampled; a negative barrier means that the Fermi level lies in the band, and its size is rough", "VASP supplied the band edges' small steps from the k-mesh to the true extrema, and the spin–orbit shift", "the two mixed elements' chemical potentials differ as the energies of formation of InP and AlP do, or as nearly as the contact allows", "InAlP₂ is an ordered crystal, which stands for the alloy with equal parts"], "caution": "Some of these results are doubtful; see the notes after them.", "electron_barrier_eV": 0.93, "hole_barrier_eV": 1.3, "hse06_band_gap_eV": 2.23, "interface_energy_J_per_m2": -0.96, "interface_energy_with_no_reservoir_J_per_m2": 1.34, "values_are": "means over the cells", "cells_without_a_result": 0, "barrier_standard_error_eV": 0.23, "barrier_standard_error_is": "from the difference between a cell's two interfaces", "chemical_potentials_against_the_elements_eV": {"In": -0.36, "Al": -1.1, "P": -0.36, "Zr": -0.81, "V": -0.81, "Si": -0.81}, "cells": [{"contact_face": "(001)", "contact_strains_percent": [-2.5, -2.5], "area_angstrom2": 64.4, "formula": "Al16In16P38Si20V20Zr30", "electron_barrier_eV": 0.93, "hole_barrier_eV": 1.3, "interface_energy_J_per_m2": -0.96, "rough_electron_barriers_at_the_semiconductors_upper_and_lower_faces_from_the_field_in_its_middle_eV": [0.7, 1.16], "k_mesh": [4, 4, 1], "largest_force_eV_per_angstrom": 0.068, "relaxation_settled": true, "thickest_mixed_layer_angstrom": 0.0, "contact_atoms": 70, "contact_atoms_over_3.6_angstrom_from_the_semiconductors": 50, "structure_from_the_learned_potential": {"lattice_angstrom": [[8.024, 0.0, 0.0], [0.0, 8.024, 0.0], [-0.405, 0.786, 42.166]], "species": ["Si", "Si", "Si", "Si", "Si", "Zr", "Zr", "Zr", "Zr", "Zr", "Zr", "Zr", "Zr", "Zr", "Zr", "P", "P", "P", "P", "P", "In", "In", "In", "In", "P", "P", "P", "P", "Al", "Al", "Al", "Al", "P", "P", "P", "P", "In", "In", "In", "In", "P", "P", "P", "P", "Al", "Al", "Al", "Al", "P", "P", "P", "P", "In", "In", "In", "In", "P", "P", "P", "P", "Al", "Al", "Al", "Al", "P", "P", "P", "P", "In", "In", "In", "In", "P", "P", "P", "P", "Al", "Al", "Al", "Al", "P", "P", "P", "P", "P", "Zr", "Zr", "Zr", "Zr", "Zr", "Zr", "Zr", "Zr", "Zr", "Zr", "Si", "Si", "Si", "Si", "Si", "V", "V", "V", "V", "V", "V", "V", "V", "V", "V", "Si", "Si", "Si", "Si", "Si", "Zr", "Zr", "Zr", "Zr", "Zr", "Zr", "Zr", "Zr", "Zr", "Zr", "Si", "Si", "Si", "Si", "Si", "V", "V", "V", "V", "V", "V", "V", "V", "V", "V"], "cartesian_positions_angstrom": [[0.004, 8.027, -15.614], [6.429, 3.212, -15.614], [1.604, 4.818, -15.613], [3.217, 1.598, -15.612], [4.815, 6.432, -15.612], [4.017, 4.015, -14.866], [7.22, 5.621, -14.835], [0.813, 2.409, -14.833], [5.626, 0.815, -14.809], [2.406, 7.215, -14.809], [0.002, 8.028, -12.79], [4.801, 6.441, -12.759], [3.23, 1.593, -12.759], [6.42, 3.252, -12.714], [1.613, 4.777, -12.713], [4.016, 4.018, -12.213], [7.234, 5.675, -12.127], [0.796, 2.359, -12.122], [2.393, 7.225, -12.041], [5.636, 0.813, -12.036], [6.015, 2.346, -9.781], [2.014, 5.696, -9.786], [1.89, 2.766, -9.749], [6.144, 5.283, -9.749], [4.082, 6.011, -8.368], [3.948, 2.027, -8.368], [0.031, 6.031, -8.237], [8.001, 2.004, -8.241], [4.013, 0.008, -7.064], [4.016, 4.019, -7.0], [0.003, 8.031, -6.972], [8.028, 4.017, -6.937], [5.998, 0.014, -5.714], [6.007, 4.015, -5.683], [2.031, -0.014, -5.713], [2.026, 4.009, -5.683], [6.018, 6.018, -4.14], [6.018, 2.006, -4.14], [2.006, 6.018, -4.14], [2.006, 2.006, -4.14], [0.0, 6.018, -2.588], [0.0, 2.006, -2.588], [4.012, 6.018, -2.588], [4.012, 2.006, -2.588], [0.0, 0.0, -1.294], [8.024, 4.012, -1.294], [4.012, 8.024, -1.294], [4.012, 4.012, -1.294], [6.018, 0.0, 0.0], [6.018, 4.012, 0.0], [2.006, 0.0, 0.0], [2.006, 4.012, 0.0], [6.018, 6.018, 1.552], [6.018, 2.006, 1.552], [2.006, 6.018, 1.552], [2.006, 2.006, 1.552], [0.0, 6.018, 3.104], [0.0, 2.006, 3.104], [4.012, 6.018, 3.104], [4.012, 2.006, 3.104], [0.0, 0.0, 4.398], [8.024, 4.012, 4.398], [4.012, 8.024, 4.398], [4.012, 4.012, 4.398], [6.018, -0.006, 5.694], [6.018, 4.004, 5.723], [2.006, -0.006, 5.727], [2.006, 4.006, 5.664], [2.09, 2.046, 7.242], [1.914, 5.967, 7.242], [6.151, 1.982, 7.265], [5.876, 6.029, 7.261], [4.127, 1.745, 8.793], [7.898, 6.252, 8.793], [0.126, 2.251, 8.862], [3.883, 5.748, 8.859], [0.634, 0.194, 10.006], [3.371, 7.799, 10.006], [4.11, 3.656, 10.151], [7.923, 4.342, 10.153], [6.014, 3.997, 11.733], [2.803, 2.454, 12.021], [1.205, 5.538, 12.021], [7.586, 0.769, 12.08], [4.444, 7.224, 12.079], [2.005, -0.015, 12.637], [6.82, 6.401, 12.729], [5.212, 1.592, 12.73], [0.408, 3.153, 12.774], [3.601, 4.838, 12.775], [6.016, 3.998, 14.725], [2.816, 2.4, 14.776], [1.192, 5.596, 14.775], [7.629, 0.774, 14.791], [4.403, 7.221, 14.79], [6.812, 6.396, 15.572], [5.221, 1.599, 15.573], [2.005, -0.014, 15.579], [3.613, 4.805, 15.585], [0.396, 3.19, 15.585], [6.815, 2.393, 17.388], [3.609, 0.792, 17.386], [0.396, 7.203, 17.386], [5.214, 5.602, 17.387], [2.003, 3.997, 17.387], [4.413, 3.198, 17.385], [1.201, 1.587, 17.392], [6.015, -0.014, 17.385], [2.805, 6.409, 17.391], [7.617, 4.798, 17.384], [6.018, 3.997, 19.189], [2.809, 2.393, 19.189], [7.621, 0.786, 19.189], [4.413, 7.208, 19.189], [1.202, 5.601, 19.188], [5.215, 1.592, 20.037], [2.005, -0.014, 20.037], [6.819, 6.404, 20.037], [3.61, 4.802, 20.036], [0.401, 3.195, 20.036], [6.018, 3.999, 22.084], [2.809, 2.393, 22.085], [7.622, 0.789, 22.085], [4.412, 7.209, 22.085], [1.203, 5.603, 22.084], [5.216, 1.591, 22.936], [2.005, -0.014, 22.936], [6.819, 6.406, 22.936], [3.611, 4.801, 22.937], [0.402, 3.195, 22.936], [6.82, 2.394, 24.735], [3.608, 0.789, 24.735], [0.397, 7.208, 24.735], [5.214, 5.606, 24.733], [2.003, 3.995, 24.734], [4.415, 3.194, 24.734], [1.203, 1.589, 24.738], [6.015, -0.01, 24.737], [2.803, 6.409, 24.734], [7.621, 4.802, 24.732]]}, "structure_relaxed_in_r2scan": {"lattice_angstrom": [[8.024, 0.0, 0.0], [0.0, 8.024, 0.0], [-0.406, 0.784, 42.159]], "species": ["Si", "Si", "Si", "Si", "Si", "Zr", "Zr", "Zr", "Zr", "Zr", "Zr", "Zr", "Zr", "Zr", "Zr", "P", "P", "P", "P", "P", "In", "In", "In", "In", "P", "P", "P", "P", "Al", "Al", "Al", "Al", "P", "P", "P", "P", "In", "In", "In", "In", "P", "P", "P", "P", "Al", "Al", "Al", "Al", "P", "P", "P", "P", "In", "In", "In", "In", "P", "P", "P", "P", "Al", "Al", "Al", "Al", "P", "P", "P", "P", "In", "In", "In", "In", "P", "P", "P", "P", "Al", "Al", "Al", "Al", "P", "P", "P", "P", "P", "Zr", "Zr", "Zr", "Zr", "Zr", "Zr", "Zr", "Zr", "Zr", "Zr", "Si", "Si", "Si", "Si", "Si", "V", "V", "V", "V", "V", "V", "V", "V", "V", "V", "Si", "Si", "Si", "Si", "Si", "Zr", "Zr", "Zr", "Zr", "Zr", "Zr", "Zr", "Zr", "Zr", "Zr", "Si", "Si", "Si", "Si", "Si", "V", "V", "V", "V", "V", "V", "V", "V", "V", "V"], "cartesian_positions_angstrom": [[0.003, 8.028, -15.64], [6.432, 3.212, -15.628], [1.597, 4.819, -15.628], [3.221, 1.592, -15.637], [4.809, 6.439, -15.637], [4.015, 4.016, -14.857], [7.207, 5.63, -14.818], [0.822, 2.403, -14.818], [5.63, 0.818, -14.781], [2.4, 7.214, -14.781], [0.002, 8.028, -12.809], [4.794, 6.437, -12.798], [3.235, 1.594, -12.797], [6.421, 3.248, -12.722], [1.607, 4.784, -12.722], [4.014, 4.016, -12.184], [7.222, 5.67, -12.109], [0.806, 2.362, -12.109], [2.393, 7.229, -11.962], [5.636, 0.804, -11.963], [6.005, 2.313, -9.77], [2.022, 5.718, -9.772], [1.876, 2.824, -9.779], [6.152, 5.208, -9.78], [4.115, 6.004, -8.377], [3.912, 2.025, -8.376], [0.01, 6.03, -8.245], [8.019, 1.998, -8.246], [4.013, 0.003, -7.072], [4.014, 4.014, -7.012], [0.002, 8.026, -6.973], [8.026, 4.014, -6.946], [5.996, 0.016, -5.704], [6.005, 4.015, -5.678], [2.031, -0.015, -5.703], [2.023, 4.01, -5.678], [6.018, 6.018, -4.14], [6.018, 2.006, -4.14], [2.006, 6.018, -4.14], [2.006, 2.006, -4.14], [0.0, 6.018, -2.588], [0.0, 2.006, -2.588], [4.012, 6.018, -2.588], [4.012, 2.006, -2.588], [0.0, 0.0, -1.294], [8.024, 4.012, -1.294], [4.012, 8.024, -1.294], [4.012, 4.012, -1.294], [6.018, 0.0, 0.0], [6.018, 4.012, 0.0], [2.006, 0.0, 0.0], [2.006, 4.012, 0.0], [6.018, 6.018, 1.552], [6.018, 2.006, 1.552], [2.006, 6.018, 1.552], [2.006, 2.006, 1.552], [0.0, 6.018, 3.104], [0.0, 2.006, 3.104], [4.012, 6.018, 3.104], [4.012, 2.006, 3.104], [0.0, 0.0, 4.398], [8.024, 4.012, 4.398], [4.012, 8.024, 4.398], [4.012, 4.012, 4.398], [6.018, -0.001, 5.693], [6.018, 4.009, 5.725], [2.006, -0.002, 5.74], [2.006, 4.009, 5.656], [2.104, 2.062, 7.247], [1.906, 5.956, 7.246], [6.17, 1.985, 7.266], [5.862, 6.034, 7.263], [4.146, 1.736, 8.784], [7.885, 6.276, 8.782], [0.143, 2.283, 8.863], [3.868, 5.729, 8.859], [0.632, 0.217, 9.999], [3.379, 7.791, 9.998], [4.131, 3.629, 10.155], [7.897, 4.383, 10.154], [6.016, 3.999, 11.728], [2.814, 2.464, 11.978], [1.194, 5.532, 11.976], [7.587, 0.764, 12.05], [4.444, 7.232, 12.05], [2.004, -0.014, 12.656], [6.811, 6.399, 12.762], [5.22, 1.597, 12.761], [0.423, 3.141, 12.817], [3.585, 4.855, 12.817], [6.016, 3.998, 14.696], [2.815, 2.406, 14.765], [1.192, 5.589, 14.765], [7.624, 0.77, 14.772], [4.407, 7.226, 14.772], [6.81, 6.392, 15.613], [5.221, 1.603, 15.612], [2.004, -0.014, 15.6], [3.62, 4.807, 15.617], [0.387, 3.189, 15.617], [6.812, 2.397, 17.405], [3.608, 0.788, 17.399], [0.401, 7.208, 17.399], [5.219, 5.598, 17.405], [2.004, 3.997, 17.394], [4.413, 3.196, 17.399], [1.194, 1.584, 17.395], [6.016, -0.014, 17.397], [2.814, 6.411, 17.395], [7.618, 4.8, 17.399], [6.015, 3.998, 19.19], [2.803, 2.391, 19.181], [7.621, 0.788, 19.187], [4.411, 7.208, 19.186], [1.205, 5.604, 19.181], [5.212, 1.592, 20.06], [2.005, -0.014, 20.061], [6.819, 6.404, 20.06], [3.608, 4.798, 20.061], [0.399, 3.198, 20.058], [6.015, 3.998, 22.062], [2.806, 2.393, 22.062], [7.621, 0.789, 22.064], [4.411, 7.207, 22.065], [1.203, 5.602, 22.059], [5.214, 1.592, 22.939], [2.004, -0.015, 22.94], [6.818, 6.405, 22.938], [3.608, 4.8, 22.946], [0.399, 3.196, 22.939], [6.82, 2.394, 24.728], [3.609, 0.787, 24.726], [0.399, 7.208, 24.727], [5.218, 5.605, 24.728], [2.0, 3.994, 24.728], [4.42, 3.194, 24.728], [1.204, 1.588, 24.729], [6.016, -0.012, 24.729], [2.796, 6.406, 24.729], [7.62, 4.801, 24.724]]}}], "notes_on_the_results": {"notes": ["in cell 1 the two interfaces together are rich in the semiconductor's anions, as the search could choose among a face's endings and add atoms; a real contact with fewer to draw on could have another barrier", "a negative interface energy may mean that the two crystals gain by reacting, or may come from where a free chemical potential was put in its range. The barrier is that of the arrangements found, and another search could give a different one", "the search could add or remove atoms at the chemical potentials given, as if from a reservoir, and the interface energy includes what that gained; had the two crystals been their only source, with pure elements left over or the alloy's proportions shifted, the same cells would give 1.34 J/m², or less if those elements reacted in turn", "along (001) this ordered alloy is a stack of pure planes, and the search tried only three of each face's four endings, so which parent compound's layer meets the contact, and a surplus of up to a plane, may come from that limit or from only a slight preference"]}, "run_times": ["structure search with the learned potential PET-MAD (140 atoms): 816 s on 16 vCPUs (AMD EPYC).", "r²SCAN relaxation in our DFT code (140 atoms): 100 s on 16 vCPUs (AMD EPYC).", "r²SCAN single point in our DFT code (140 atoms): 573 s on 16 vCPUs (AMD EPYC)."]}